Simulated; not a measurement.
{"formula": "MgHg3Se4", "space_group": "P-43m", "property": "doping limits", "method": {"name": "r²SCAN+rVV10 supercells of the charged native defects, at one k-point, corrected for their size, and set against HSE06's band edges", "program": "VASP 6.6.1, with our DFT code for the band edges and the permittivity, and pydefect 0.10.1 for the correction", "known_error": "Where two crystals' limits differed by 0.75 eV or more, the one with the lower value had reached the higher measured carrier density in 26 of 26 p-type pairs, mostly against three oxides, and 36 of 47 n-type ones, and in wide gaps the limits can be too hopeful by 0.7 eV or more."}, "notes": ["A limit is the Fermi level at which the first of these native defects costs nothing, and says nothing of whether a dopant dissolves or is shallow.", "The remaining notes are on the crystal's structure and ground state.", "The ground state's two gaps alone don't show whether spin–orbit coupling has inverted the bands."], "caution": "Some of these results are doubtful; see the notes after them.", "values": {"host_band_gap_eV": 0.77, "p_type_limit_above_valence_band_eV": 0.05, "n_type_limit_below_conduction_band_eV": -0.62, "growth_for_these_limits": "the best for each doping"}, "structure": {"cell": {"a": 6.089}, "sites": [["Mg", "1a", 0, 0, 0], ["Hg", "3c", 0, 0.5, 0.5], ["Se", "4e", 0.2437, 0.2437, 0.2437]], "relaxed_in": "r²SCAN+rVV10", "starting_structure": "a calculated one, made by putting other elements into a structure from the Materials Project or the Crystallography Open Database and relaxing it with the learned potential PET-OMat"}, "ground_state": {"method": "r²SCAN+rVV10", "program": "our DFT code", "energy_above_hull_meV_per_atom": 37, "magnetic_order": "none"}, "notes_on_the_results": {"notes": ["The limits are from vacancies of Mg, Hg and Se; interstitial Mg, Hg and Se; the antisites Se on Mg, Se on Hg, Mg on Se and Hg on Se. Net charges are in brackets, with any spin. With its electrons paired, each is taken at its usual charges, or, if it has none, at growing charges of both signs, up to one that is too great for it, and beyond 4 only as far as its ions' full charges lead. Unpaired electrons are tried where one of those states has a level for them. A listed state needn't be the defect's stable one anywhere in the gap, and at a high charge may include carriers that the host traps beside it. The supercell has 48 atoms, and its images lie 10.5 Å apart. There, at one mean-value k-point, away from Γ, VASP relaxed 54 defect structures with PBEsol, and then, with r²SCAN+rVV10, each defect's best at each charge that it held. A relaxation stops, often at its first step in the second functional, once it is predicted to gain under 4 meV more in the first or 8 meV in the second, and that gain is counted. One that runs out of steps may have up to 50 meV left. The size correction (after Kumagai and Oba) uses a static permittivity of 18.2, from our DFT code's perturbation theory with r²SCAN. That functional gives this crystal a direct gap of only 0.33 eV, so the permittivity is a rough one, from a coarse k-mesh that avoids the points of high symmetry.", "Aligned by the mean electrostatic potential, HSE06's valence-band top lies 0.25 eV below r²SCAN+rVV10's, and its conduction-band bottom 0.24 eV above r²SCAN+rVV10's, whose gap is 0.28 eV with the supercell's settings. These values leave out spin–orbit coupling, which narrows the ground state's gap by 0.10 eV. The chemical potentials are bounded by the crystal's competing phases, calculated in our DFT code with r²SCAN+rVV10 at 0 K. Any lower form of its own formula is ignored. These energies put the crystal 37 meV per atom above its competing phases of other formulas, so it is taken as level with them, which narrows the chemical potentials' range or fixes them.", "p-type limit: 0.05 eV, counted from the valence-band top into the gap. With the Fermi level there, interstitial Mg (2+) costs nothing. By HSE06's edges that is too near the edge to tell whether p-type doping is hindered. This is with chemical potentials, counted from the elements at 0 K, of −2.88 eV for Mg, −0.44 eV for Hg and −0.07 eV for Se, in equilibrium with solid HgSe from the Materials Project, solid MgSe from the Materials Project and solid MgSe₂ from the Materials Project.", "In that growth, with the Fermi level at the valence-band top, the formation energies, in the order in which the donors would pin it, are −0.11 eV for interstitial Mg (2+), 0.12 eV for interstitial Hg (2+), 0.46 eV for the Se vacancy (2+), 0.58 eV for Hg on Se (2+), 1.18 eV for Mg on Se (4+), 0.69 eV for Se on Mg (2+), 0.83 eV for Se on Hg (2+), 1.85 eV for Mg on Se (2+), 1.00 eV for Se on Mg (+, spin 1/2), 1.13 eV for Se on Hg (+, spin 1/2), 1.41 eV for interstitial Hg (+, spin 1/2), 1.93 eV for Hg on Se (+, spin 1/2), 1.97 eV for interstitial Mg (+, spin 1/2) and 2.95 eV for Mg on Se (+, spin 1/2). Interstitial Mg (2+) has 4 Se at 2.60 Å.", "n-type limit: −0.62 eV, counted from the conduction-band bottom into the gap, and so inside the band. Only with the Fermi level there would the Mg vacancy (2−) cost nothing. This is with chemical potentials, counted from the elements at 0 K, of −2.44 eV for Mg, 0.00 eV for Hg and −0.51 eV for Se, in equilibrium with elemental Hg, solid HgSe from the Materials Project and solid MgSe from the Materials Project.", "In that growth, with the Fermi level at the conduction-band bottom, the formation energies, in the order in which the acceptors would pin it, are 1.24 eV for the Mg vacancy (2−), 1.47 eV for the Hg vacancy (2−), 2.33 eV for the Se vacancy (2−), 5.50 eV for Hg on Se (4−), 2.93 eV for Se on Mg (2−), 4.51 eV for Hg on Se (3−, spin 1/2), 3.02 eV for Hg on Se (2−), 1.97 eV for the Mg vacancy (−, spin 1/2), 3.94 eV for Mg on Se (2−), 2.10 eV for the Se vacancy (−, spin 1/2), 4.32 eV for interstitial Se (2−), 2.23 eV for the Hg vacancy (−, spin 1/2), 2.49 eV for Hg on Se (−, spin 1/2), 2.66 eV for Se on Mg (−, spin 1/2), 3.48 eV for Mg on Se (−, spin 1/2) and 3.75 eV for interstitial Se (−, spin 1/2). Where a defect costs more at a greater charge, by these energies it never takes that charge with the Fermi level in the gap. For Mg on Se (4−) there is only a rough estimate from PBEsol, by which it would pin the Fermi level later. Around the Mg vacancy (2−), its 4 nearest Se (at first 2.57 Å away) move about 0.3 Å inwards.", "Se on Mg (4+), Se on Mg (3+), Se on Hg (4+), Se on Hg (3+), Hg on Se (4+) and Hg on Se (3+) are left out, since each doesn't hold that charge here, and takes electrons from the valence band or from distant atoms. Se on Mg (4−) and Se on Mg (3−) are left out, since each doesn't hold that charge here, and gives electrons to the conduction band or to distant atoms. Whether a defect holds a charge was tested only in PBEsol or r²SCAN, so a state that is left out might be held with the Fermi level between r²SCAN's band edge and HSE06's. Both limits lie beyond r²SCAN's own band edges, so such a state could pin the Fermi level sooner. A hole or an electron in a wide orbital that is made of a band's own states is taken to move with that band's edge from r²SCAN to HSE06. The formation energies above include that change, which is 0.24 eV for interstitial Mg (+, spin 1/2), 0.25 eV for the Mg vacancy (−, spin 1/2) and 0.25 eV for the Hg vacancy (−, spin 1/2).", "Another form of this crystal is 1 meV per atom lower, so this one may be unstable to a distortion that this supercell can't hold.", "The remaining notes are on the crystal's structure and ground state.", "In r²SCAN+rVV10, a gap as narrow as this crystal's is often half the real one, or less."]}, "run_times": {"this_property": ["Our DFT code, r²SCAN single point, 2 runs (8 atoms): 5 s (54 k-points) and 7 s (256 k-points) on 4 vCPUs (AMD EPYC).", "Our DFT code, r²SCAN single point with band energies, 3 runs (8 atoms, 5×5×5 k-mesh): from 6 s (bands at 2 k-points) to 10 s (bands at 36 k-points) on 4 vCPUs (AMD EPYC), summing to 25 s.", "Our DFT code, HSE06 single point with band energies (8 atoms, 5×5×5 k-mesh, bands at 1 k-point): 47 s on 16 vCPUs (AMD EPYC).", "Our DFT code, r²SCAN single point with band energies (8 atoms, 5×5×5 k-mesh, bands at 4 k-points): 7 s on 4 vCPUs (AMD EPYC).", "Our DFT code, r²SCAN DFPT permittivity and Born charges with their ground state (8 atoms, 32 k-points): 3.6 min on 4 vCPUs (AMD EPYC).", "Our DFT code, r²SCAN DFPT Γ-point phonons with their ground state (8 atoms, 32 k-points): 11 min on 4 vCPUs (AMD EPYC).", "pydefect, finite-size charge corrections, 84 runs: 2 to 3 s each on 4 vCPUs (AMD EPYC), summing to 3.7 min.", "Its runs, timed or not, include those on the perfect crystal, and any on an element, but not those behind its hull of competing phases."]}}